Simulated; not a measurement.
{"material": "amorphous Al₂Hf₂O₇ on Ge", "family": "amorphous insulators on silicon, germanium and other cubic channels", "design": {"channel": "Ge", "host": "Hf", "guest": "Al", "share": 0.5, "nitrogen": 0}, "what": "one cell of amorphous Al₂Hf₂O₇", "formula": "Al20Hf20O70", "method": "Quenched from the melt with the learned potential PET-MAD, which also gave the vibrations, and relaxed with its cell in r²SCAN (our DFT code). The gap with vibrations is from one snapshot, so its difference from the gap at rest is noisy. A gap is at Γ. It passes over one filled level for every 20 anions, and up to as many empty ones that are spread over fewer than ten atoms. The optical permittivity is from r²SCAN in VASP.", "check_against_measurements": {"summary": "This method failed its check, against internal photoemission from one group on 12 channels and photoemission from seven groups on silicon. Between channels, a change in the insulator's conduction edge over the channel's valence edge was 0.68 eV off (root mean square), where 0.5 was allowed and predicting no change gives 0.70. A change of insulator was 0.69 eV off for electrons, against 0.64, and 0.87 for holes, against 0.92. Without silica, both were about twice as far off as predicting no change. Against internal photoemission, the conduction edges of insulators other than silica lay 0.5 eV too low on silicon, on average, and 0.5 eV too high on germanium. Barriers for holes were 0.7 eV too high on average, and Al₂O₃'s and HfO₂'s on silicon 0.9 to 2.3 eV too high. Nine of the alloy channels weren't compared, SiGe among them. The channel's gap, which the barrier for electrons subtracts, is unchecked, as are the density, the permittivity and the bonds.", "properties": {}}, "caveats": ["By our own rule, a cell is partly crystallised if its cations' strongest Bragg peak is over half a perfect crystal's. Glassy ones have 0.15 to 0.4 of it, and some lie between.", "The hybrid's gaps of these glasses can miss those of real films by about 2 eV either way. Silica's is 9.9 eV against a measured 8.9 (Afanas'ev and Stesmans, 2000)."], "quench_ps": 14.1, "partly_crystallised": false, "density_g_cm3": 6.35, "optical_permittivity_zz": 3.397, "gap_ev": {"r2scan": 4.904, "hse06": 5.975, "dielectric_dependent_pbe0": 7.151, "dielectric_dependent_pbe0_with_vibrations": 6.899}, "cations": {"Al": {"anions_around": 4.55, "median_bond_angstrom": 1.807}, "Hf": {"anions_around": 6.3, "median_bond_angstrom": 2.112}}, "largest_force_left_ev_angstrom": 0.035, "structure_from_learned_potential": {"lattice_angstrom": [[11.104, 0.0, 0.0], [0.0, 11.104, 0.0], [0.0, 0.0, 11.104]], "sites_fractional": [["Al", 0.8036, 0.0852, 0.2754], ["O", 0.5436, 0.5165, 0.6985], ["O", 0.5083, 0.0862, 0.8491], ["Al", 0.7597, 0.2587, 0.68], ["O", 0.274, 0.4032, 0.3376], ["O", 0.5538, 0.6606, 0.4867], ["O", 0.6105, 0.8568, 0.0518], ["Hf", 0.3817, 0.7162, 0.4901], ["O", 0.6642, 0.7559, 0.2496], ["O", 0.1622, 0.3473, 0.5446], ["O", 0.4735, 0.36, 0.8904], ["O", 0.0439, 0.3158, 0.2139], ["O", 0.7717, 0.0911, 0.4333], ["O", 0.5077, 0.265, 0.3025], ["Hf", 0.2378, 0.9354, 0.6147], ["Al", 0.8737, 0.0213, 0.9708], ["Hf", 0.1618, 0.4994, 0.4354], ["O", 0.6373, 0.7748, 0.7853], ["Al", 0.3905, 0.3559, 0.2422], ["Hf", 0.34, 0.2788, 0.0049], ["O", 0.3737, 0.0288, 0.6833], ["Al", 0.6924, 0.7278, 0.0981], ["Al", 0.5153, 0.113, 0.6817], ["O", 0.7939, 0.2704, 0.8325], ["Hf", 0.2039, 0.6062, 0.7093], ["O", 0.1123, 0.8339, 0.2219], ["O", 0.7337, 0.5424, 0.3882], ["O", 0.0525, 0.5621, 0.6254], ["O", 0.5281, 0.3781, 0.4982], ["Hf", 0.987, 0.7351, 0.9563], ["Hf", 0.5587, 0.9089, 0.2338], ["O", 0.1871, 0.6959, 0.8683], ["O", 0.2983, 0.4749, 0.7631], ["O", 0.7963, 0.4024, 0.6124], ["Al", 0.9467, 0.2653, 0.8597], ["Al", 0.785, 0.5205, 0.0054], ["O", 0.5235, 0.2094, 0.0653], ["Hf", 0.9837, 0.3116, 0.5615], ["O", 0.6022, 0.8929, 0.4121], ["O", 0.609, 0.2435, 0.7161], ["O", 0.9381, 0.7167, 0.7784], ["Hf", 0.6279, 0.2341, 0.911], ["Al", 0.9082, 0.2609, 0.1446], ["O", 0.9807, 0.906, 0.0321], ["O", 0.5422, 0.1152, 0.5201], ["Al", 0.4673, 0.237, 0.4578], ["Al", 0.1765, 0.6882, 0.2029], ["Hf", 0.3466, 0.7222, 0.949], ["Hf", 0.8105, 0.8267, 0.7044], ["O", 0.9587, 0.312, 0.0055], ["Al", 0.0163, 0.9627, 0.1842], ["O", 0.2666, 0.7164, 0.3481], ["O", 0.2804, 0.1416, 0.9189], ["Hf", 0.8965, 0.5441, 0.3094], ["Hf", 0.7253, 0.7397, 0.4245], ["Al", 0.2516, 0.2241, 0.5935], ["O", 0.7709, 0.2456, 0.2263], ["Hf", 0.2393, 0.9135, 0.325], ["O", 0.8869, 0.7124, 0.3493], ["O", 0.389, 0.2636, 0.6595], ["O", 0.0845, 0.6435, 0.0735], ["O", 0.4135, 0.883, 0.9022], ["O", 0.7414, 0.5506, 0.8444], ["O", 0.4844, 0.6071, 0.9131], ["O", 0.4316, 0.4366, 0.118], ["O", 0.8328, 0.6964, 0.036], ["O", 0.1407, 0.1249, 0.6512], ["O", 0.31, 0.7061, 0.1139], ["O", 0.9676, 0.946, 0.6697], ["O", 0.6468, 0.9922, 0.6805], ["O", 0.9766, 0.1083, 0.8728], ["O", 0.6532, 0.0569, 0.2215], ["Hf", 0.6162, 0.9367, 0.8821], ["O", 0.0935, 0.5618, 0.2737], ["O", 0.6787, 0.3846, 0.0047], ["Hf", 0.8959, 0.5381, 0.7354], ["Hf", 0.9415, 0.0235, 0.4962], ["O", 0.9931, 0.3608, 0.7419], ["O", 0.6444, 0.584, 0.0732], ["O", 0.9081, 0.0956, 0.1261], ["O", 0.3526, 0.8951, 0.4749], ["O", 0.023, 0.1816, 0.4309], ["O", 0.7975, 0.8829, 0.5279], ["O", 0.1429, 0.0559, 0.241], ["O", 0.8089, 0.9067, 0.8694], ["O", 0.2049, 0.3974, 1.0], ["O", 0.9163, 0.9734, 0.3117], ["O", 0.7753, 0.6533, 0.6145], ["Al", 0.4338, 0.3994, 0.7367], ["Al", 0.6122, 0.2116, 0.195], ["O", 0.1213, 0.9475, 0.4719], ["O", 0.2976, 0.2402, 0.1788], ["O", 0.2917, 0.762, 0.6499], ["O", 0.8775, 0.1718, 0.6178], ["Al", 0.5398, 0.4787, 0.0133], ["O", 0.1888, 0.9475, 0.7975], ["Al", 0.6612, 0.0037, 0.5138], ["Al", 0.3403, 0.0171, 0.8457], ["Hf", 0.1677, 0.219, 0.3087], ["Al", 0.6046, 0.6212, 0.8032], ["O", 0.3888, 0.9414, 0.232], ["O", 0.307, 0.184, 0.4452], ["O", 0.9774, 0.4404, 0.4341], ["O", 0.7184, 0.0804, 0.9633], ["Al", 0.0621, 0.037, 0.763], ["O", 0.8729, 0.4779, 0.1428], ["O", 0.9545, 0.5304, 0.9195], ["Hf", 0.6417, 0.4987, 0.5398], ["Hf", 0.0587, 0.4598, 0.0682], ["O", 0.2904, 0.5682, 0.5392]]}, "structure_after_r2scan": {"lattice_angstrom": [[10.794, 0.019, 0.019], [0.019, 11.18, 0.04], [0.019, 0.04, 11.332]], "sites_fractional": [["Al", 0.8024, 0.0849, 0.2789], ["O", 0.5475, 0.511, 0.6999], ["O", 0.5049, 0.0867, 0.849], ["Al", 0.7588, 0.2589, 0.683], ["O", 0.274, 0.3996, 0.3406], ["O", 0.5581, 0.6627, 0.4916], ["O", 0.6088, 0.8559, 0.0497], ["Hf", 0.3855, 0.7277, 0.4889], ["O", 0.6655, 0.7552, 0.2456], ["O", 0.164, 0.346, 0.5485], ["O", 0.4696, 0.3573, 0.8926], ["O", 0.0443, 0.3181, 0.2108], ["O", 0.7662, 0.0865, 0.4327], ["O", 0.5099, 0.2662, 0.3002], ["Hf", 0.2318, 0.9371, 0.615], ["Al", 0.8761, 0.0174, 0.9696], ["Hf", 0.1636, 0.4967, 0.4423], ["O", 0.6372, 0.7717, 0.787], ["Al", 0.3887, 0.3568, 0.2405], ["Hf", 0.3385, 0.2692, 0.0083], ["O", 0.3676, 0.0322, 0.6846], ["Al", 0.6897, 0.7255, 0.0959], ["Al", 0.5109, 0.1162, 0.6827], ["O", 0.7943, 0.2716, 0.8319], ["Hf", 0.2038, 0.6131, 0.7069], ["O", 0.1167, 0.8381, 0.222], ["O", 0.7373, 0.5453, 0.3924], ["O", 0.0523, 0.5601, 0.6241], ["O", 0.5301, 0.3758, 0.4979], ["Hf", 0.9938, 0.7326, 0.9564], ["Hf", 0.5577, 0.9096, 0.2279], ["O", 0.1875, 0.6947, 0.87], ["O", 0.3, 0.4826, 0.756], ["O", 0.7973, 0.3998, 0.6133], ["Al", 0.9505, 0.2659, 0.8611], ["Al", 0.7842, 0.521, 0.0083], ["O", 0.5228, 0.2066, 0.0649], ["Hf", 0.9816, 0.3099, 0.5622], ["O", 0.5966, 0.8927, 0.4056], ["O", 0.6058, 0.2436, 0.7201], ["O", 0.9441, 0.7143, 0.7805], ["Hf", 0.6279, 0.2329, 0.911], ["Al", 0.9121, 0.2542, 0.141], ["O", 0.9818, 0.902, 0.0334], ["O", 0.5403, 0.1174, 0.5234], ["Al", 0.4711, 0.2372, 0.4519], ["Al", 0.1831, 0.6936, 0.2059], ["Hf", 0.3503, 0.7223, 0.9486], ["Hf", 0.8112, 0.8208, 0.7042], ["O", 0.9546, 0.3124, 0.0046], ["Al", 0.0166, 0.9633, 0.1828], ["O", 0.2863, 0.7321, 0.3405], ["O", 0.2733, 0.1346, 0.9254], ["Hf", 0.9028, 0.5455, 0.3084], ["Hf", 0.7249, 0.7409, 0.4165], ["Al", 0.2525, 0.2212, 0.5946], ["O", 0.774, 0.2428, 0.226], ["Hf", 0.241, 0.9205, 0.3273], ["O", 0.8914, 0.7128, 0.3492], ["O", 0.3851, 0.2624, 0.6689], ["O", 0.0875, 0.6415, 0.0811], ["O", 0.4131, 0.8826, 0.8973], ["O", 0.7431, 0.5468, 0.8498], ["O", 0.4844, 0.6025, 0.9102], ["O", 0.4286, 0.4341, 0.1171], ["O", 0.8317, 0.6942, 0.0295], ["O", 0.1331, 0.1259, 0.6485], ["O", 0.3167, 0.7101, 0.1108], ["O", 0.9672, 0.9441, 0.6656], ["O", 0.6392, 0.9888, 0.6794], ["O", 0.9758, 0.1088, 0.8726], ["O", 0.6527, 0.0567, 0.2187], ["Hf", 0.6149, 0.9362, 0.8788], ["O", 0.1014, 0.5754, 0.2903], ["O", 0.6793, 0.3823, 0.0064], ["Hf", 0.8975, 0.5364, 0.7377], ["Hf", 0.9385, 0.0228, 0.4955], ["O", 0.9956, 0.3571, 0.7418], ["O", 0.64, 0.5823, 0.0754], ["O", 0.9123, 0.0925, 0.1225], ["O", 0.3522, 0.905, 0.4787], ["O", 0.0181, 0.1829, 0.4307], ["O", 0.7915, 0.8771, 0.5294], ["O", 0.1408, 0.0598, 0.2443], ["O", 0.8125, 0.9063, 0.8643], ["O", 0.2065, 0.3926, 0.9932], ["O", 0.915, 0.9731, 0.3106], ["O", 0.7769, 0.6453, 0.6273], ["Al", 0.4337, 0.3963, 0.7405], ["Al", 0.6124, 0.2111, 0.192], ["O", 0.1172, 0.9493, 0.4707], ["O", 0.2955, 0.2406, 0.1807], ["O", 0.2912, 0.7675, 0.6485], ["O", 0.8729, 0.1691, 0.6175], ["Al", 0.5372, 0.4763, 0.0126], ["O", 0.183, 0.948, 0.7963], ["Al", 0.6537, 0.9987, 0.5145], ["Al", 0.3345, 0.0166, 0.8447], ["Hf", 0.1649, 0.2212, 0.3111], ["Al", 0.6068, 0.6176, 0.8012], ["O", 0.3886, 0.9574, 0.2308], ["O", 0.3073, 0.1848, 0.4475], ["O", 0.9772, 0.4364, 0.433], ["O", 0.7185, 0.0773, 0.9615], ["Al", 0.0548, 0.0383, 0.7599], ["O", 0.8753, 0.4857, 0.1433], ["O", 0.9632, 0.5306, 0.9192], ["Hf", 0.6433, 0.4984, 0.5409], ["Hf", 0.0601, 0.4597, 0.062], ["O", 0.2891, 0.581, 0.5349]]}, "run_times": ["r²SCAN and HSE06 on the channel's crystal in our DFT code (8 atoms): 44 s on 16 vCPUs (Intel Xeon).", "melt, quench and vibrations of the glass with PET-MAD, 6 runs (110 atoms): 1,183 to 3,055 s each on 4 vCPUs (AMD EPYC, Intel Xeon).", "r²SCAN relaxation of the glass in our DFT code, 6 runs (110 atoms): 103 to 421 s each on 16 vCPUs (AMD EPYC, Intel Xeon).", "levels of the glass in our DFT code, once with HSE06 and twice with dielectric-dependent PBE0, 6 runs (110 atoms): 289 to 497 s each on 16 vCPUs (AMD EPYC).", "melt and quench of the insulator on the channel with PET-MAD, 10 runs (236 atoms): 533 to 1,463 s each on 16 vCPUs (AMD EPYC, Intel Xeon).", "r²SCAN relaxation of the stack in our DFT code, 10 runs (236 atoms): 237 to 532 s each on 16 vCPUs (AMD EPYC, Intel Xeon)."]}